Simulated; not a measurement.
{"formula": "Ca2Rh4ZnSn3", "space_group": "P-4m2", "property": "relaxed structure and formation energy", "method": {"name": "r²SCAN", "program": "dft", "known_error": "On alloys and other crystals with few anions or none in our tests, it missed measured formation enthalpies by 0.05 eV per atom and volumes by 1.5% on average. Its competing phases and elements may have used any of our builds. Put on one zero, their energies agreed within 0.13 meV per atom in nine of ten, but about one magnetic run in fifty ended in another state."}, "notes": ["A learned potential took the relaxation's first steps, and DFT finished it. No distortion of lower symmetry was looked for, except any that an order of spins or orbitals brings, so the crystal may be unstable against one.", "The values with spin–orbit coupling rest on a further run, with no atom moved. All the others leave it out.", "The hull is built from a list of measured and predicted phases of these elements, in the same method. Most of those were relaxed by a learned potential and then loosely by DFT, which in a few left the potential's cell as it was.", "In our tests the cohesive energies of 22 transition metals missed by 0.4 eV per atom on average, and a compound carries its elements' errors in proportion.", "The states at the Fermi level are averaged over about 0.1 eV.", "A label such as Rh1 counts that element's sites, in the structure's order.", "The formation energy is relative to fcc Ca, fcc Rh, hcp Zn and grey Sn.", "Our list of phases has no other structure of this formula, so none was compared.", "r²SCAN puts grey tin, the reference for Sn, about 0.1 eV per atom too far below white tin, the metal (against the real difference in Mehl et al., arXiv:2010.07168). So a metal's formation energy can be about 0.1 eV too high for each Sn atom, as our fit to measured intermetallics also finds, with a wide scatter. That changes its energy above the hull only where elemental Sn is a competing phase."], "structure": {"cell": {"a": 4.381, "c": 10.674}, "sites": [["Ca", "2g", 0, 0.5, 0.2508], ["Rh", "1a", 0, 0, 0], ["Rh", "1b", 0.5, 0.5, 0], ["Rh", "2g", 0, 0.5, 0.6272], ["Zn", "1c", 0.5, 0.5, 0.5], ["Sn", "1d", 0, 0, 0.5], ["Sn", "2g", 0, 0.5, 0.8686]], "relaxed_in": "r²SCAN", "before_relaxation": {"source": "a calculated one from the Alexandria database", "space_group": "P-4m2", "cell": {"a": 4.391, "c": 10.875}, "sites": [["Ca", "2g", 0, 0.5, 0.252], ["Rh", "1a", 0, 0, 0], ["Rh", "1b", 0.5, 0.5, 0], ["Rh", "2g", 0, 0.5, 0.6298], ["Zn", "1c", 0.5, 0.5, 0.5], ["Sn", "1d", 0, 0, 0.5], ["Sn", "2g", 0, 0.5, 0.8682]]}}, "values": {"formation_energy_eV_per_atom": -0.63, "energy_above_hull_meV_per_atom": 35, "cohesive_energy_eV_per_atom": 4.35, "band_gap_eV": 0.0, "states_at_fermi_level_per_eV_per_atom": 0.43, "unenhanced_sommerfeld_coefficient_mJ_per_K2_per_mol_of_atoms": 1.02, "density_g_per_cm3": 7.4, "volume_Å3_per_atom": 20.49, "magnetic_order": "none", "formation_energy_with_spin_orbit_eV_per_atom": -0.627, "band_gap_with_spin_orbit_eV": 0.0, "states_at_fermi_level_with_spin_orbit_per_eV_per_atom": 0.43, "dimensions_of_bonding": 3, "is_polar": false, "nearest_neighbours_Å": {"Rh–Sn": 2.58, "Rh–Zn": 2.58, "Ca–Sn": 3.35}, "neighbours": {"Ca": "6 Sn (4 at 3.35 and 2 at 3.45 Å), 8 Rh (4 at 3.36 and 4 at 3.46 Å) and 2 Zn at 3.45 Å [1 more Sn at 4.08 Å]", "Rh1 and Rh2": "4 Sn at 2.60 Å, 4 Rh at 3.10 Å and 4 Ca at 3.46 Å", "Rh3": "3 Sn at 2.58 Å, 2 Zn at 2.58 Å and 4 Ca at 3.36 Å", "Zn": "4 Rh at 2.58 Å, 4 Sn at 3.10 Å and 4 Ca at 3.45 Å [distorted cuboctahedron]", "Sn1": "4 Rh at 2.58 Å, 4 Zn at 3.10 Å and 4 Ca at 3.45 Å [distorted cuboctahedron]", "Sn2": "5 Rh (1 at 2.58 and 4 at 2.60 Å) and 4 Ca at 3.35 Å"}, "lowest_mixture_of_other_formulas": [{"formula": "CaRhSn", "space_group": "Pnma", "share_of_atoms": 0.45, "formation_energy_eV_per_atom": -0.751, "structure_is_from": "OQMD"}, {"formula": "Rh3Zn2Sn", "space_group": "P-3m1", "share_of_atoms": 0.3, "formation_energy_eV_per_atom": -0.543, "structure_is_by_analogy": true}, {"formula": "CaRh2Sn2", "space_group": "P4/nmm", "share_of_atoms": 0.25, "formation_energy_eV_per_atom": -0.658, "structure_is_from": "Alexandria"}], "energy_above_that_mixture_meV_per_atom": 35}, "notes_on_the_results": {"notes": ["No lower state came from starting with parallel or opposed spins."]}, "run_times": {"relaxation_and_ground_state": ["The learned potential PET-MAD, first guess at the structure, which DFT may not use (10 atoms): 17 s on 4 vCPUs (AMD EPYC).", "r²SCAN single point, 11 runs (10 atoms): from 14 s (192 k-points, light settings) to 40 s (192 k-points, spin-polarised, light settings) on 4 vCPUs (AMD EPYC), summing to 4.5 min.", "r²SCAN single point, 2 runs (20 atoms, spin-polarised, light settings): 16 s (98 k-points) and 58 s (96 k-points) on 16 vCPUs.", "r²SCAN relaxation (10 atoms, 196 k-points, 5 steps): 12 s on 16 vCPUs (AMD EPYC).", "r²SCAN single point with band energies (10 atoms, 256 k-points, bands at 121 k-points): 18 s on 16 vCPUs (Intel Xeon).", "r²SCAN single point with density of states (10 atoms, 147 k-points, 1,176-point k-mesh for the density of states): 14 s on 16 vCPUs (AMD EPYC).", "r²SCAN+SOC single point with density of states (10 atoms, 147 k-points, 1,176-point k-mesh for the density of states): 41 s on 16 vCPUs (AMD EPYC).", "Together these used 61 vCPU-minutes."]}}